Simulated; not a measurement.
{"pair": "Ni–Ba", "atomic_numbers": [28, 56], "series": ["Short-range repulsion between Ni and another atom", "Short-range repulsion between Ba and another atom"], "about": "The energy of two neutral atoms as they're pushed together, over that of the separate atoms in the same method. It sets how an ion scatters and slows in plasma etching, sputtering and implantation. Each value is that of the lowest electronic state found with the nuclei at rest. A real collision can be too fast to stay in that state, and can eject electrons, and in a solid the neighbours change the last few eV.", "method": "All-electron calculations in PySCF, spin-unrestricted, with scalar relativity (spin-free X2C), Gaussian nuclei, density fitting and no spin–orbit coupling. The basis is Dyall's uncontracted all-electron triple-zeta one, to which we added even-tempered diffuse functions, and d and f functions in its gaps. It has no counterpoise correction. Of the functionals, r²SCAN is the main one, and only ωB97M-V has a term for dispersion.", "search": "At each distance r²SCAN searched the spins and the numbers of filled σ, π, δ and φ orbitals, in the like double-zeta basis, with real orbitals and the symmetry C2v. It moved one electron at a time, tried the neighbouring distances' configurations and orbitals, and tried opposite spins on the two atoms. The other methods ranked up to twelve of its configurations within 2 eV of its lowest, in that basis. Its own lowest few and each of theirs were then run in the triple-zeta basis, where each method gives its lowest. They all start from r²SCAN's orbitals, so they can miss a state that it puts higher or lacks, as where Hartree–Fock would part the two spins further, or slide into another of the same symmetry. No solution's stability was tested, so one may be a saddle point, and too high. For each free atom, up to eight within 2 eV were run in every method. A d-block atom was also run from every high-spin filling of its s and d orbitals, and of their hybrids. Under about 100 eV, Hartree–Fock then made a like search of its own for the pair, and gives the lower of its two results. MP2 and CCSD(T) weren't run on that search's states.", "correlated_methods": "CCSD(T) is unrestricted MP2 in the triple-zeta basis, plus the difference between CCSD(T) and MP2 in the double-zeta one, without its highest empty orbitals. For the pair it's the lowest over the configurations that are lowest in r²SCAN, ωB97M-V or MP2. A run with an amplitude over 0.6 has broken down, and isn't counted, for the pair or for an atom. CCSD(T) also needs the same Hartree–Fock determinant in both bases. So under 100 eV it isn't given where a jump in the difference between their MP2 correlation energies suggests otherwise, as at about 0.2% of points. MP2 and CCSD(T) correlate the outer 20 of the 84 electrons, and are given only at distances where a gap still lies between those and the rest. In MP2 tests of four heavy pairs that freeze shallow shells, that raised the repulsion by up to 4% at 20 to 110 eV, and by up to 16% at a few eV.", "formulas": "ZBL, Kr–C and Molière aren't calculations of this pair. They're the general screened Coulomb formulas that simulators of sputtering and implantation use, with the last two on Firsov's screening length, as in SDTrimSP's manual (Mutzke et al., report IPP 2019-02).", "numerical_checks": "A sample of 89 pairs was searched again, about twice as widely. Atoms with open d shells are the hardest to search, and there is one such atom in 39 of those pairs, and two in 14. Of the sample's 1845 distances, the second search was over 0.05 eV lower at 5 (at worst by 0.08 eV, for Mg–La at 2.2 Å, or 4% of its energy of 2.11 eV), and the first at 4 (at worst by 0.12 eV, for Br–Zr at 2 Å, or 7.1% of its energy of -1.67 eV). At 24 test geometries of 12 pairs, a much finer grid, exact integrals on the same density, and dropping fewer nearly dependent functions each moved r²SCAN's repulsion by at most 0.004 eV, and at most 0.7%.", "lab_check": "This sort of pair hasn't been checked against measurements, which we have only for pairs of noble gases. Pairs of noble gases missed our check against 26 curves of 14 pairs, which were fitted to the scattering of fast beams between 1954 and 1974, and mostly come from one review (Leonas, Sov. Phys. Usp. 15, 266 (1973)). At the middles of those curves, from 0.4 to 78 eV, r²SCAN's closest approach is off by a mean 5.4% (the mark was 5%, the signed mean is +3.7% and the worst 13%), CCSD(T)'s by 5.4% and the ZBL formula's by 9.7%. In its changes between pairs, of a mean 0.61 Å, r²SCAN is off by 21% (the mark was a third), with the right sign in 219 of the 222 over 0.1 Å.", "doubts": ["Some of these results are doubtful; see the notes after them."], "free_atoms_in_r²SCAN": {"Ni": {"spin": 2, "highest_filled_level_eV": -5.01}, "Ba": {"spin": 0, "highest_filled_level_eV": -3.21}}, "energies_eV": [{"distance_Å": 0.3, "r²SCAN": 9388.1, "LDA": 9363.6, "PBE0": 9383.2, "ωB97M-V": 9388.8, "Hartree–Fock": 9404.6, "ZBL": 9756.1, "Kr–C": 9304.3, "Molière": 9841.2}, {"distance_Å": 0.35, "r²SCAN": 6303.4, "LDA": 6282.9, "PBE0": 6300.0, "ωB97M-V": 6305.0, "Hartree–Fock": 6319.8, "ZBL": 6546.8, "Kr–C": 6239.1, "Molière": 6898.8}, {"distance_Å": 0.4, "r²SCAN": 4421.7, "LDA": 4404.8, "PBE0": 4419.9, "ωB97M-V": 4424.3, "Hartree–Fock": 4438.9, "ZBL": 4546.3, "Kr–C": 4319.2, "Molière": 4988.2}, {"distance_Å": 0.45, "r²SCAN": 3114.9, "LDA": 3102.1, "PBE0": 3113.1, "ωB97M-V": 3117.1, "Hartree–Fock": 3126.6, "MP2": 3122.7, "CCSD(T)": 3123.0, "ZBL": 3245.0, "Kr–C": 3067.9, "Molière": 3687.2}, {"distance_Å": 0.5, "r²SCAN": 2220.7, "LDA": 2211.0, "PBE0": 2219.9, "ωB97M-V": 2223.4, "Hartree–Fock": 2230.9, "MP2": 2227.7, "CCSD(T)": 2227.9, "ZBL": 2368.5, "Kr–C": 2226.1, "Molière": 2770.2}, {"distance_Å": 0.6, "r²SCAN": 1212.0, "LDA": 1204.5, "PBE0": 1212.2, "ωB97M-V": 1215.0, "Hartree–Fock": 1224.0, "MP2": 1219.0, "CCSD(T)": 1219.7, "ZBL": 1329.4, "Kr–C": 1233.8, "Molière": 1618.2}, {"distance_Å": 0.7, "r²SCAN": 707.1, "LDA": 701.2, "PBE0": 707.5, "ωB97M-V": 710.1, "Hartree–Fock": 718.6, "MP2": 713.8, "CCSD(T)": 714.7, "ZBL": 786.4, "Kr–C": 720.8, "Molière": 975.7}, {"distance_Å": 0.8, "r²SCAN": 418.5, "LDA": 413.7, "PBE0": 419.1, "ωB97M-V": 420.9, "Hartree–Fock": 429.4, "MP2": 423.2, "CCSD(T)": 424.5, "ZBL": 483.7, "Kr–C": 437.8, "Molière": 601.2}, {"distance_Å": 0.9, "r²SCAN": 246.9, "LDA": 243.0, "PBE0": 247.8, "ωB97M-V": 249.1, "Hartree–Fock": 257.1, "MP2": 249.8, "CCSD(T)": 251.4, "ZBL": 306.7, "Kr–C": 273.7, "Molière": 376.6}, {"distance_Å": 1.0, "r²SCAN": 147.0, "LDA": 143.7, "PBE0": 147.9, "ωB97M-V": 148.9, "Hartree–Fock": 156.1, "MP2": 148.7, "CCSD(T)": 150.2, "ZBL": 199.4, "Kr–C": 174.8, "Molière": 238.8}, {"distance_Å": 1.1, "r²SCAN": 88.77, "LDA": 85.97, "PBE0": 89.67, "ωB97M-V": 90.53, "Hartree–Fock": 97.16, "MP2": 89.8, "CCSD(T)": 91.3, "ZBL": 132.5, "Kr–C": 113.5, "Molière": 153.0}, {"distance_Å": 1.2, "r²SCAN": 54.1, "LDA": 51.64, "PBE0": 54.98, "ωB97M-V": 55.73, "Hartree–Fock": 62.06, "MP2": 54.55, "CCSD(T)": 56.16, "ZBL": 89.8, "Kr–C": 74.58, "Molière": 98.84}, {"distance_Å": 1.3, "r²SCAN": 32.77, "LDA": 30.54, "PBE0": 33.65, "ωB97M-V": 34.32, "Hartree–Fock": 40.53, "MP2": 32.71, "CCSD(T)": 34.51, "ZBL": 61.92, "Kr–C": 49.51, "Molière": 64.3}, {"distance_Å": 1.4, "r²SCAN": 19.3, "LDA": 17.25, "PBE0": 20.2, "ωB97M-V": 20.83, "Hartree–Fock": 27.0, "MP2": 18.81, "CCSD(T)": 20.82, "ZBL": 43.39, "Kr–C": 33.12, "Molière": 42.08}, {"distance_Å": 1.5, "r²SCAN": 10.73, "LDA": 8.807, "PBE0": 11.64, "ωB97M-V": 12.25, "Hartree–Fock": 18.42, "MP2": 9.863, "CCSD(T)": 12.08, "ZBL": 30.86, "Kr–C": 22.3, "Molière": 27.68}, {"distance_Å": 1.6, "r²SCAN": 5.293, "LDA": 3.48, "PBE0": 6.235, "ωB97M-V": 6.831, "Hartree–Fock": 13.01, "MP2": 4.149, "CCSD(T)": 6.522, "ZBL": 22.24, "Kr–C": 15.09, "Molière": 18.28}, {"distance_Å": 1.8, "r²SCAN": -0.154, "LDA": -1.805, "PBE0": 0.842, "ωB97M-V": 1.432, "Hartree–Fock": 7.662, "MP2": -1.569, "CCSD(T)": 0.907, "ZBL": 11.97, "Kr–C": 7.001, "Molière": 8.072}, {"distance_Å": 2.0, "r²SCAN": -2.04, "LDA": -3.58, "PBE0": -1.008, "ωB97M-V": -0.42, "Hartree–Fock": 5.249, "MP2": -3.416, "CCSD(T)": -1.089, "ZBL": 6.7, "Kr–C": 3.292, "Molière": 3.608}], "closest_approach": {"about": "The turning point of a head-on collision with that energy in the centre-of-mass frame, by interpolating each method's energies.", "values": [{"energy_eV": 1, "distance_Å": {"r²SCAN": 1.736, "LDA": 1.67, "PBE0": 1.79, "ωB97M-V": 1.829, "MP2": 1.684, "CCSD(T)": 1.794, "ZBL": 2.729, "Kr–C": 2.321, "Molière": 2.324}, "formulas'_errors_in_%_of_r²SCAN's_distance": {"ZBL": 57.2, "Kr–C": 33.7, "Molière": 33.9}, "of_the_methods_but_Hartree–Fock": {"spread_in_%_of_r²SCAN's_distance": 9.2, "against_ZBL": "all stop the atoms closer together"}}, {"energy_eV": 3, "distance_Å": {"r²SCAN": 1.661, "LDA": 1.612, "PBE0": 1.694, "ωB97M-V": 1.719, "MP2": 1.627, "CCSD(T)": 1.7, "ZBL": 2.296, "Kr–C": 2.025, "Molière": 2.046}, "formulas'_errors_in_%_of_r²SCAN's_distance": {"ZBL": 38.2, "Kr–C": 21.9, "Molière": 23.2}, "of_the_methods_but_Hartree–Fock": {"spread_in_%_of_r²SCAN's_distance": 6.4, "against_ZBL": "all stop the atoms closer together"}}, {"energy_eV": 10, "distance_Å": {"r²SCAN": 1.511, "LDA": 1.483, "PBE0": 1.526, "ωB97M-V": 1.536, "Hartree–Fock": 1.691, "MP2": 1.498, "CCSD(T)": 1.532, "ZBL": 1.861, "Kr–C": 1.707, "Molière": 1.747}, "formulas'_errors_in_%_of_r²SCAN's_distance": {"ZBL": 23.1, "Kr–C": 12.9, "Molière": 15.6}, "of_the_methods_but_Hartree–Fock": {"spread_in_%_of_r²SCAN's_distance": 3.5, "against_ZBL": "all stop the atoms closer together"}}, {"energy_eV": 30, "distance_Å": {"r²SCAN": 1.317, "LDA": 1.303, "PBE0": 1.323, "ωB97M-V": 1.327, "Hartree–Fock": 1.373, "MP2": 1.316, "CCSD(T)": 1.328, "ZBL": 1.508, "Kr–C": 1.425, "Molière": 1.481}, "formulas'_errors_in_%_of_r²SCAN's_distance": {"ZBL": 14.5, "Kr–C": 8.2, "Molière": 12.4}, "of_the_methods_but_Hartree–Fock": {"spread_in_%_of_r²SCAN's_distance": 1.9, "against_ZBL": "all stop the atoms closer together"}}, {"energy_eV": 100, "distance_Å": {"r²SCAN": 1.076, "LDA": 1.07, "PBE0": 1.078, "ωB97M-V": 1.08, "Hartree–Fock": 1.094, "MP2": 1.078, "CCSD(T)": 1.082, "ZBL": 1.172, "Kr–C": 1.13, "Molière": 1.197}, "formulas'_errors_in_%_of_r²SCAN's_distance": {"ZBL": 8.9, "Kr–C": 5.0, "Molière": 11.3}, "of_the_methods_but_Hartree–Fock": {"spread_in_%_of_r²SCAN's_distance": 1.0, "against_ZBL": "all stop the atoms closer together"}}, {"energy_eV": 300, "distance_Å": {"r²SCAN": 0.863, "LDA": 0.86, "PBE0": 0.863, "ωB97M-V": 0.864, "Hartree–Fock": 0.87, "MP2": 0.865, "CCSD(T)": 0.866, "ZBL": 0.905, "Kr–C": 0.88, "Molière": 0.95}, "formulas'_errors_in_%_of_r²SCAN's_distance": {"ZBL": 4.9, "Kr–C": 2.0, "Molière": 10.0}, "of_the_methods_but_Hartree–Fock": {"spread_in_%_of_r²SCAN's_distance": 0.7, "against_ZBL": "all stop the atoms closer together"}}, {"energy_eV": 1000, "distance_Å": {"r²SCAN": 0.635, "LDA": 0.634, "PBE0": 0.635, "ωB97M-V": 0.635, "Hartree–Fock": 0.637, "MP2": 0.636, "CCSD(T)": 0.636, "ZBL": 0.653, "Kr–C": 0.638, "Molière": 0.695}, "formulas'_errors_in_%_of_r²SCAN's_distance": {"ZBL": 2.9, "Kr–C": 0.5, "Molière": 9.5}, "of_the_methods_but_Hartree–Fock": {"spread_in_%_of_r²SCAN's_distance": 0.4, "against_ZBL": "all stop the atoms closer together"}}, {"energy_eV": 3000, "distance_Å": {"r²SCAN": 0.4555, "LDA": 0.4549, "PBE0": 0.4554, "ωB97M-V": 0.4556, "Hartree–Fock": 0.456, "MP2": 0.4557, "CCSD(T)": 0.4557, "ZBL": 0.4622, "Kr–C": 0.4534, "Molière": 0.4858}, "formulas'_errors_in_%_of_r²SCAN's_distance": {"ZBL": 1.5, "Kr–C": -0.5, "Molière": 6.7}, "of_the_methods_but_Hartree–Fock": {"spread_in_%_of_r²SCAN's_distance": 0.2, "against_ZBL": "all stop the atoms closer together"}}]}, "momentum_transfer_cross_section": {"about": "The classical scattering integral of 1 − cos θ over the impact area, at that energy in the centre-of-mass frame, by our own quadrature. A calculated curve counts only where it's positive, so the pair's attraction is left out. The nuclear stopping is the energy that the moving atom loses to one at rest, integrated over the impact area, and so is that area times half its loss in a head-on collision. It's for the elements' mean masses, and leaves out electronic stopping.", "values": [{"energy_eV": 100, "area_Å²": {"r²SCAN": 4.16, "LDA": 4.11, "PBE0": 4.17, "ωB97M-V": 4.18, "MP2": 4.18, "CCSD(T)": 4.2, "ZBL": 5.02, "Kr–C": 4.62, "Molière": 5.12}, "formulas'_errors_in_%_of_r²SCAN's_area": {"ZBL": 20.7, "Kr–C": 11.2, "Molière": 23.1}, "nuclear_stopping": {"Ni on Ba": {"energy_in_the_laboratory_eV": 143, "eV_Å²": {"r²SCAN": 249.0, "ZBL": 301.0}}, "Ba on Ni": {"energy_in_the_laboratory_eV": 334, "eV_Å²": {"r²SCAN": 583.0, "ZBL": 703.0}}}}, {"energy_eV": 300, "area_Å²": {"r²SCAN": 2.73, "LDA": 2.71, "PBE0": 2.73, "ωB97M-V": 2.74, "MP2": 2.75, "CCSD(T)": 2.75, "ZBL": 3.06, "Kr–C": 2.89, "Molière": 3.32}, "formulas'_errors_in_%_of_r²SCAN's_area": {"ZBL": 12.3, "Kr–C": 5.9, "Molière": 21.7}, "nuclear_stopping": {"Ni on Ba": {"energy_in_the_laboratory_eV": 428, "eV_Å²": {"r²SCAN": 490.0, "ZBL": 551.0}}, "Ba on Ni": {"energy_in_the_laboratory_eV": 1002, "eV_Å²": {"r²SCAN": 1150.0, "ZBL": 1290.0}}}}, {"energy_eV": 1000, "area_Å²": {"r²SCAN": 1.56, "LDA": 1.56, "PBE0": 1.56, "ωB97M-V": 1.56, "MP2": 1.57, "CCSD(T)": 1.57, "ZBL": 1.66, "Kr–C": 1.58, "Molière": 1.87}, "formulas'_errors_in_%_of_r²SCAN's_area": {"ZBL": 6.1, "Kr–C": 1.1, "Molière": 19.7}, "nuclear_stopping": {"Ni on Ba": {"energy_in_the_laboratory_eV": 1427, "eV_Å²": {"r²SCAN": 935.0, "ZBL": 992.0}}, "Ba on Ni": {"energy_in_the_laboratory_eV": 3340, "eV_Å²": {"r²SCAN": 2190.0, "ZBL": 2320.0}}}}, {"energy_eV": 3000, "area_Å²": {"r²SCAN": 0.83, "LDA": 0.828, "PBE0": 0.83, "ωB97M-V": 0.83, "MP2": 0.832, "CCSD(T)": 0.832, "ZBL": 0.865, "Kr–C": 0.83, "Molière": 0.975}, "formulas'_errors_in_%_of_r²SCAN's_area": {"ZBL": 4.2, "Kr–C": 0.0, "Molière": 17.5}, "nuclear_stopping": {"Ni on Ba": {"energy_in_the_laboratory_eV": 4282, "eV_Å²": {"r²SCAN": 1490.0, "ZBL": 1550.0}}, "Ba on Ni": {"energy_in_the_laboratory_eV": 10019, "eV_Å²": {"r²SCAN": 3490.0, "ZBL": 3640.0}}}}]}, "electronic_states": {"about": "In r²SCAN. The screening is the energy as a share of the bare nuclei's repulsion. The spin is the excess of electrons with one spin over those with the other, or 2S. Where S² is well over S(S + 1), the determinant mixes several spin states, and its spin needn't be the true ground state's. Other methods' spins are given where their lowest configuration's differs. A dipole is positive if the second atom's end is. The next configuration's energy is over the lowest's, and is given only where one that was run lies within 1 eV. It has to differ in its numbers of σ, π, δ or φ electrons, or of doubly filled orbitals.", "values": [{"distance_Å": 0.3, "screening": 0.125, "electrons": "32 σ, 36 π, 12 δ, 4 φ", "spin": 0, "S²": 0.0, "highest_filled_level_eV": -4.05, "dipole_D": -1.15, "starts_tried": 9}, {"distance_Å": 0.35, "screening": 0.0977, "electrons": "32 σ, 36 π, 12 δ, 4 φ", "spin": 0, "S²": 0.0, "highest_filled_level_eV": -5.84, "dipole_D": -0.45, "starts_tried": 8}, {"distance_Å": 0.4, "screening": 0.0783, "electrons": "32 σ, 36 π, 12 δ, 4 φ", "spin": 0, "S²": 0.0, "highest_filled_level_eV": -1.72, "dipole_D": -0.54, "spin_in_other_methods": {"Hartree–Fock": 2}, "next_configuration_eV": 0.66, "starts_tried": 22}, {"distance_Å": 0.45, "screening": 0.0621, "electrons": "32 σ, 36 π, 14 δ, 2 φ", "spin": 4, "S²": 6.01, "highest_filled_level_eV": -2.69, "dipole_D": 0.06, "next_configuration_eV": 0.42, "starts_tried": 24}, {"distance_Å": 0.5, "screening": 0.0492, "electrons": "33 σ, 36 π, 14 δ, 1 φ", "spin": 4, "S²": 6.0, "highest_filled_level_eV": -3.63, "dipole_D": -0.06, "next_configuration_eV": 0.97, "starts_tried": 29}, {"distance_Å": 0.6, "screening": 0.0322, "electrons": "34 σ, 36 π, 14 δ", "spin": 0, "S²": 1.01, "highest_filled_level_eV": -2.87, "dipole_D": -1.65, "spin_in_other_methods": {"LDA": 2, "PBE0": 2, "ωB97M-V": 2, "Hartree–Fock": 2, "MP2": 2, "CCSD(T)": 2}, "next_configuration_eV": 0.61, "starts_tried": 22}, {"distance_Å": 0.7, "screening": 0.0219, "electrons": "35 σ, 36 π, 13 δ", "spin": 2, "S²": 2.0, "highest_filled_level_eV": -2.22, "dipole_D": 2.07, "next_configuration_eV": 0.19, "starts_tried": 20}, {"distance_Å": 0.8, "screening": 0.0148, "electrons": "36 σ, 36 π, 12 δ", "spin": 0, "S²": 0.0, "highest_filled_level_eV": -2.62, "dipole_D": 0.98, "next_configuration_eV": 0.49, "starts_tried": 14}, {"distance_Å": 0.9, "screening": 0.00984, "electrons": "36 σ, 36 π, 12 δ", "spin": 0, "S²": 0.0, "highest_filled_level_eV": -2.99, "dipole_D": 1.86, "next_configuration_eV": 0.97, "starts_tried": 12}, {"distance_Å": 1.0, "screening": 0.00651, "electrons": "36 σ, 36 π, 12 δ", "spin": 0, "S²": 0.0, "highest_filled_level_eV": -3.22, "dipole_D": 3.38, "starts_tried": 12}, {"distance_Å": 1.1, "screening": 0.00432, "electrons": "36 σ, 36 π, 12 δ", "spin": 0, "S²": 0.0, "highest_filled_level_eV": -3.23, "dipole_D": 4.48, "next_configuration_eV": 0.95, "starts_tried": 12}, {"distance_Å": 1.2, "screening": 0.00288, "electrons": "36 σ, 36 π, 12 δ", "spin": 0, "S²": 0.0, "highest_filled_level_eV": -3.19, "dipole_D": 5.06, "next_configuration_eV": 0.78, "starts_tried": 12}, {"distance_Å": 1.3, "screening": 0.00189, "electrons": "36 σ, 36 π, 12 δ", "spin": 0, "S²": 0.0, "highest_filled_level_eV": -3.14, "dipole_D": 5.31, "next_configuration_eV": 0.66, "starts_tried": 12}, {"distance_Å": 1.4, "screening": 0.0012, "electrons": "36 σ, 36 π, 12 δ", "spin": 0, "S²": 0.0, "highest_filled_level_eV": -3.11, "dipole_D": 5.39, "next_configuration_eV": 0.62, "starts_tried": 12}, {"distance_Å": 1.5, "screening": 0.000713, "electrons": "36 σ, 36 π, 12 δ", "spin": 0, "S²": 0.0, "highest_filled_level_eV": -3.1, "dipole_D": 5.39, "next_configuration_eV": 0.64, "starts_tried": 12}, {"distance_Å": 1.6, "screening": 0.000375, "electrons": "36 σ, 36 π, 12 δ", "spin": 0, "S²": 0.0, "highest_filled_level_eV": -3.11, "dipole_D": 5.37, "next_configuration_eV": 0.71, "starts_tried": 12}, {"distance_Å": 1.8, "screening": -1.23e-05, "electrons": "36 σ, 36 π, 12 δ", "spin": 0, "S²": 0.0, "highest_filled_level_eV": -3.18, "dipole_D": 5.41, "next_configuration_eV": 0.95, "starts_tried": 14}, {"distance_Å": 2.0, "screening": -0.000181, "electrons": "36 σ, 36 π, 12 δ", "spin": 0, "S²": 0.0, "highest_filled_level_eV": -3.28, "dipole_D": 5.6, "spin_in_other_methods": {"Hartree–Fock": 2}, "starts_tried": 14}]}, "convergence_with_the_basis": [{"distance_Å": 0.45, "r²SCAN_eV": {"double_zeta": 3176.3, "triple_zeta": 3114.9, "quadruple_zeta": 3099.4}, "triple_over_quadruple_in_%": 0.5}, {"distance_Å": 0.9, "r²SCAN_eV": {"double_zeta": 252.7, "triple_zeta": 246.9, "quadruple_zeta": 246.3}, "triple_over_quadruple_in_%": 0.2}, {"distance_Å": 1.3, "r²SCAN_eV": {"double_zeta": 34.06, "triple_zeta": 32.77, "quadruple_zeta": 32.49}, "triple_over_quadruple_in_%": 0.8}, {"distance_Å": 1.6, "r²SCAN_eV": {"double_zeta": 5.628, "triple_zeta": 5.293, "quadruple_zeta": 5.212}, "triple_over_quadruple_in_%": 1.6}], "against_VASP": {"about": "How close VASP's PAW files can come. These are other runs than those above: r²SCAN without spin and with Fermi smearing of 0.3 eV, for the pair and its atoms, so that both codes treat spin and occupations alike. The values are free energies. VASP had its PBE-made files, a cubic box of 11 Å and the stated cutoff. Its error is against PySCF with all electrons, and includes those of its frozen cores, its overlapping spheres, its cutoff and its box, and that of PySCF's basis. The box's reached 3.5% in tests with Cs, at 3 eV. VASP's error is given as a percentage only where the all-electron repulsion is over 3 eV. A null is a run that didn't converge or finish, as VASP's may not where its spheres overlap far.", "values": [{"distance_Å": 1.0, "all_electrons_eV": 146.8, "VASP_eV": {"Ni and Ba_sv at 400 eV": 199.8, "Ni_pv and Ba_sv at 400 eV": 267.1, "Ni_sv_GW and Ba_sv_GW at 900 eV": 172.4}, "error_in_%": {"Ni and Ba_sv at 400 eV": 36.1, "Ni_pv and Ba_sv at 400 eV": 82.0, "Ni_sv_GW and Ba_sv_GW at 900 eV": 17.4}}, {"distance_Å": 1.1, "all_electrons_eV": 88.58, "VASP_eV": {"Ni and Ba_sv at 400 eV": 135.1, "Ni_pv and Ba_sv at 400 eV": 174.9, "Ni_sv_GW and Ba_sv_GW at 900 eV": 101.3}, "error_in_%": {"Ni and Ba_sv at 400 eV": 52.6, "Ni_pv and Ba_sv at 400 eV": 97.4, "Ni_sv_GW and Ba_sv_GW at 900 eV": 14.4}}, {"distance_Å": 1.2, "all_electrons_eV": 53.89, "VASP_eV": {"Ni and Ba_sv at 400 eV": 89.68, "Ni_pv and Ba_sv at 400 eV": 111.0, "Ni_sv_GW and Ba_sv_GW at 900 eV": 59.05}, "error_in_%": {"Ni and Ba_sv at 400 eV": 66.4, "Ni_pv and Ba_sv at 400 eV": 106.0, "Ni_sv_GW and Ba_sv_GW at 900 eV": 9.6}}, {"distance_Å": 1.3, "all_electrons_eV": 32.54, "VASP_eV": {"Ni and Ba_sv at 400 eV": 57.46, "Ni_pv and Ba_sv at 400 eV": 67.72, "Ni_sv_GW and Ba_sv_GW at 900 eV": 34.22}, "error_in_%": {"Ni and Ba_sv at 400 eV": 76.6, "Ni_pv and Ba_sv at 400 eV": 108.1, "Ni_sv_GW and Ba_sv_GW at 900 eV": 5.1}}, {"distance_Å": 1.4, "all_electrons_eV": 19.06, "VASP_eV": {"Ni and Ba_sv at 400 eV": 35.29, "Ni_pv and Ba_sv at 400 eV": 39.5, "Ni_sv_GW and Ba_sv_GW at 900 eV": 19.5}, "error_in_%": {"Ni and Ba_sv at 400 eV": 85.1, "Ni_pv and Ba_sv at 400 eV": 107.2, "Ni_sv_GW and Ba_sv_GW at 900 eV": 2.3}}, {"distance_Å": 1.5, "all_electrons_eV": 10.49, "VASP_eV": {"Ni and Ba_sv at 400 eV": 20.64, "Ni_pv and Ba_sv at 400 eV": 21.97, "Ni_sv_GW and Ba_sv_GW at 900 eV": 10.59}, "error_in_%": {"Ni and Ba_sv at 400 eV": 96.8, "Ni_pv and Ba_sv at 400 eV": 109.6, "Ni_sv_GW and Ba_sv_GW at 900 eV": 1.0}}, {"distance_Å": 1.6, "all_electrons_eV": 5.057, "VASP_eV": {"Ni and Ba_sv at 400 eV": 11.31, "Ni_pv and Ba_sv at 400 eV": 11.54, "Ni_sv_GW and Ba_sv_GW at 900 eV": 5.114}, "error_in_%": {"Ni and Ba_sv at 400 eV": 123.6, "Ni_pv and Ba_sv at 400 eV": 128.1, "Ni_sv_GW and Ba_sv_GW at 900 eV": 1.1}}, {"distance_Å": 1.8, "all_electrons_eV": -0.364, "VASP_eV": {"Ni and Ba_sv at 400 eV": 2.108, "Ni_pv and Ba_sv at 400 eV": 2.014, "Ni_sv_GW and Ba_sv_GW at 900 eV": -0.295}}, {"distance_Å": 2.0, "all_electrons_eV": -2.226, "VASP_eV": {"Ni and Ba_sv at 400 eV": -1.101, "Ni_pv and Ba_sv at 400 eV": -1.151, "Ni_sv_GW and Ba_sv_GW at 900 eV": -2.162}}, {"distance_Å": 2.2, "all_electrons_eV": -2.715, "VASP_eV": {"Ni and Ba_sv at 400 eV": -2.156, "Ni_pv and Ba_sv at 400 eV": -2.19, "Ni_sv_GW and Ba_sv_GW at 900 eV": -2.657}}]}, "notes_on_the_results": {"doubts": ["The free Ni atom was run several times, for different pairs, and ended in determinants within 0.001 eV of each other, which differ in how its open shell is filled. Their highest filled levels run from -5.02 to -4.99 eV, so that level is unsure by 0.6%.", "At 1.5, 1.6, 1.8, 2 Å MP2 is over 1.5 eV and over 10% from CCSD(T), so its second order isn't enough there."]}, "run_times": ["a free atom's levels in PySCF, in r²SCAN and then Hartree–Fock, to choose its frozen core, 2 runs (1 atoms): 6 to 14 s each on 16 vCPUs (AMD EPYC).", "all-electron runs of a free atom in PySCF: a search of its configurations in r²SCAN, and then LDA, PBE0, ωB97M-V, Hartree–Fock, MP2 and CCSD(T), 2 runs (1 atoms): 80 to 113 s each on 16 vCPUs (AMD EPYC).", "all-electron runs of the pair at each distance in PySCF: a search of its configurations in r²SCAN, and then LDA, PBE0, ωB97M-V, Hartree–Fock, MP2 and CCSD(T) (2 atoms): 4,128 s on 32 vCPUs (AMD EPYC).", "a search of the pair's configurations, in all-electron Hartree–Fock in PySCF (2 atoms): 3,034 s on 16 vCPUs (AMD EPYC).", "all-electron runs of a free atom in PySCF, from each high-spin filling of its s and d orbitals: r²SCAN, LDA, PBE0, ωB97M-V, Hartree–Fock, MP2 and CCSD(T) (1 atoms): 100 s on 16 vCPUs (AMD EPYC).", "all-electron r²SCAN single points without spin in PySCF, of the pair and its atoms (2 atoms): 173 s on 16 vCPUs (AMD EPYC)."]}